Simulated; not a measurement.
{"formula": "VNiRh2", "space_group": "P4/mmm", "property": "relaxed structure and formation energy", "method": {"name": "r²SCAN", "program": "dft", "known_error": "On magnetic metals in our tests, it missed measured formation enthalpies by 0.08 eV per atom and volumes by 2% on average. Its competing phases and elements may have used any of our builds. Put on one zero, their energies agreed within 0.13 meV per atom in nine of ten, but about one magnetic run in fifty ended in another state."}, "notes": ["A learned potential took the relaxation's first steps, and DFT finished it. No distortion of lower symmetry was looked for, except any that an order of spins or orbitals brings, so the crystal may be unstable against one.", "The hull is built from a list of measured and predicted phases of these elements, in the same method. Most of those were relaxed by a learned potential and then loosely by DFT, which in a few left the potential's cell as it was.", "In our tests the cohesive energies of 22 transition metals missed by 0.4 eV per atom on average, and a compound carries its elements' errors in proportion.", "The states at the Fermi level are averaged over about 0.1 eV.", "The formation energy is relative to bcc V, ferromagnetic fcc Ni and fcc Rh.", "r²SCAN can give a metal moments that are too large, or that the real one lacks, and can choose the wrong order."], "structure": {"cell": {"a": 3.783, "c": 3.55}, "sites": [["V", "1a", 0, 0, 0], ["Ni", "1c", 0.5, 0.5, 0], ["Rh", "2e", 0, 0.5, 0.5]], "relaxed_in": "r²SCAN", "before_relaxation": {"source": "a calculated one from the Alexandria database", "space_group": "P4/mmm", "cell": {"a": 3.817, "c": 3.588}, "sites": [["V", "1a", 0, 0, 0], ["Ni", "1c", 0.5, 0.5, 0], ["Rh", "2e", 0, 0.5, 0.5]]}}, "values": {"formation_energy_eV_per_atom": -0.351, "energy_above_hull_meV_per_atom": 6, "cohesive_energy_eV_per_atom": 5.4, "band_gap_eV": 0.0, "states_at_fermi_level_per_eV_per_atom": 0.48, "unenhanced_sommerfeld_coefficient_mJ_per_K2_per_mol_of_atoms": 1.14, "density_g_per_cm3": 10.31, "volume_Å3_per_atom": 12.71, "magnetic_order": "ferrimagnetic", "kind_of_order_is_decided_in_this_method": true, "net_moment_μB_per_formula_unit": 0.68, "dimensions_of_bonding": 3, "is_polar": false, "nearest_neighbours_Å": {"Ni–Rh": 2.59, "V–Rh": 2.59}, "neighbours": {"V": "8 Rh at 2.59 Å and 4 Ni at 2.68 Å [cuboctahedron]", "Ni": "8 Rh at 2.59 Å and 4 V at 2.68 Å [cuboctahedron]", "Rh": "4 V at 2.59 Å, 4 Ni at 2.59 Å and 4 Rh at 2.68 Å [cuboctahedron]"}, "shortest_distances_of_other_pairs_Å": {"V–V": 3.55, "Ni–Ni": 3.55}, "lowest_mixture_of_other_formulas": [{"formula": "VRh3", "space_group": "P6_3/mmc", "share_of_atoms": 0.667, "formation_energy_eV_per_atom": -0.424, "structure_is_from": "the Materials Project"}, {"formula": "VNi3", "space_group": "I4/mmm", "share_of_atoms": 0.333, "formation_energy_eV_per_atom": -0.223, "structure_is_from": "the Materials Project"}], "energy_above_that_mixture_meV_per_atom": 6}, "notes_on_the_results": {"notes": ["The VRh₃ in the mixture lies 9 meV per atom below a measured form, which is in space group Pm-3m (COD 1523066).", "Another structure of this formula, one built by analogy with a form of VCo₂Ni, in space group R-3m, lies 14 meV per atom above the crystal."]}, "run_times": {"relaxation_and_ground_state": ["The learned potential PET-OMat, first guess at the structure, which DFT may not use (4 atoms): 9 s on 4 vCPUs (AMD EPYC).", "r²SCAN single point (4 atoms, 180 k-points, spin-polarised): 7 s on 4 vCPUs (AMD EPYC).", "r²SCAN relaxation (4 atoms, 686 k-points, spin-polarised, 5 steps): 15 s on 4 vCPUs (Intel Xeon).", "r²SCAN relaxation (4 atoms, 4,056 k-points, spin-polarised, 4 steps): 12 s on 16 vCPUs (AMD EPYC).", "r²SCAN single point, 12 runs (light settings): from 4 s (4 atoms, 864 k-points) to 27 s (8 atoms, 432 k-points, spin-polarised) on 4 vCPUs, summing to 2.7 min.", "r²SCAN single point (8 atoms, 432 k-points, spin-polarised, light settings): 10 s on 16 vCPUs (Intel Xeon).", "r²SCAN single point with band energies (4 atoms, 4,056 k-points, bands at 356 k-points, spin-polarised): 16 s on 16 vCPUs (AMD EPYC).", "Together these used 23 vCPU-minutes."]}}